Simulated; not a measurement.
{"formula": "Sr4N2S", "space_group": "Cmcm", "property": "band gap", "method": {"name": "HSE06, without phonons or spin–orbit coupling, but for the values that name the coupling", "program": "dft", "known_error": "In our tests on 150 semiconductors to which it gave 1 to 4 eV, HSE06 missed the measured gap by 0.3 eV on average, and was up to about 1 eV too narrow in ionic ones."}, "notes": ["Coordinates of k are in the reciprocal axes of the conventional cell."], "structure": {"cell": {"a": 3.93, "b": 12.969, "c": 12.75}, "sites": [["Sr", "4a", 0, 0, 0], ["Sr", "4c", 0, 0.4435, 0.25], ["Sr", "8f", 0, 0.2666, 0.6059], ["N", "8f", 0, 0.3625, 0.0683], ["S", "4c", 0, 0.1082, 0.25]], "relaxed_in": "r²SCAN", "starting_structure": "a calculated one from the Alexandria database"}, "values": {"band_gap_eV": 1.32, "gap_type": "indirect", "valence_top_at": "zone-boundary point k = (0, 1, 0)", "conduction_bottom_at": "Γ", "least_direct_gap_eV": 1.57, "least_direct_gap_at": "Γ", "band_gap_with_spin_orbit_eV": 1.32}, "ground_state": {"method": "r²SCAN", "program": "dft", "energy_above_hull_meV_per_atom": 28, "band_gap_eV": 0.86, "magnetic_order": "none"}, "notes_on_the_results": {"notes": ["Spin–orbit coupling doesn't change the gap in r²SCAN on this structure, and so is taken not to change HSE06's."]}, "run_times": {"this_property": ["HSE06 single point with band energies (14 atoms, 81 k-points, bands at 6 k-points): 32 s on 16 vCPUs (AMD EPYC).", "r²SCAN+SOC single point with band energies (14 atoms, 81 k-points, with a search for the band edges over many further k-points): 18 s on 16 vCPUs (AMD EPYC).", "Together these used 13 vCPU-minutes.", "Of these, the runs added for a study of the band edges with spin–orbit coupling (methods run: r²SCAN+SOC) used 4.8 vCPU-minutes.", "A calculation may also rest on runs that weren't added for it."]}}